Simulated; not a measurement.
{"formula": "Cu4CoBr6F", "space_group": "Cm", "property": "band gap", "method": {"name": "HSE06, without phonons or spin–orbit coupling", "program": "dft", "known_error": "In our tests HSE06 and r²SCAN disagreed on which magnets are half-metals, as on Co₂MnSi and Co₂FeSi, and we have no test of one spin's gap against measurement."}, "notes": ["HSE06 exaggerates a metal's splitting of the spins, and can make a half-metal of one that really has no such gap, or no moments.", "The calculation keeps the crystal's symmetry, so it could miss a gap that needs orbitals or charges to order, or atoms to pair.", "The remaining notes are on the crystal's structure and ground state.", "r²SCAN binds monovalent Cu in halides too weakly against divalent Cu and the metal, by 0.3 to 0.5 eV for each Cu atom in our tests against measurement. So it makes the real CuCl, CuBr and CuI unstable, and halides with less Cu too stable.", "r²SCAN+U can choose the wrong magnetic order, or give one to a crystal that really has none.", "With a U, an order of the d orbitals can distort a crystal far more than it really does."], "caution": "The crystal's structure or ground state is in some doubt; see the notes after the results.", "values": {"band_gap_eV": 0.0, "gap_of_one_spin_eV": 2.7, "sizes_of_the_largest_moments_within_atomic_spheres_μB": {"Co": 2.65, "Cu": 0.34}}, "structure": {"cell": {"a": 12.549, "b": 7.612, "c": 7.418, "beta": 125.16}, "sites": [["Cu", "2a", 0, 0, 0], ["Cu", "2a", 0.0461, 0, 0.5927], ["Cu", "4b", 0.2597, 0.2381, 0.0878], ["Co", "2a", 0.3968, 0, 0.7001], ["Br", "2a", 0.1475, 0, 0.398], ["Br", "2a", 0.6361, 0, 0.0381], ["Br", "4b", 0.3525, 0.2554, 0.8798], ["Br", "4b", 0.4303, 0.2276, 0.4786], ["F", "2a", 0.1464, 0, 0.9458]], "relaxed_in": "r²SCAN+U (U = 2.3 eV on Co)", "starting_structure": "a calculated one, made by putting other elements into a structure from the Materials Project or the Crystallography Open Database and relaxing it with the learned potential PET-OMat"}, "ground_state": {"method": "r²SCAN+U", "program": "dft", "energy_above_hull_meV_per_atom": 148, "band_gap_eV": 0.0, "magnetic_order": "ferromagnetic"}, "notes_on_the_results": {"notes": ["It is a half-metal in HSE06: the minority spin has a gap of 2.70 eV, with the Fermi level about 0.3 eV above the gap's lower edge.", "In r²SCAN+U it is a half-metal too.", "The remaining notes are on the crystal's structure and ground state.", "The crystal's relaxation moved far from the starting structure.", "The crystal's relaxation began in space group F-43m with 12 atoms in the primitive cell, and didn't keep that symmetry.", "The ground state's Fermi level lies about 0.1 eV below a gap of about 1.3 eV, with 1 hole between them for every 12 atoms.", "The crystal comes out as a metal with its U, which suits insulators: a U favours moments, and an order of charges or orbitals that would open a gap can be missed."]}, "run_times": {"this_property": ["HSE06 single point with band energies (12 atoms, 60 k-points, bands at 9 k-points, spin-polarised): 4.6 min on 16 vCPUs (Intel Xeon).", "HSE06 single point with band energies (12 atoms, 60 k-points, bands at 9 k-points, spin-polarised): 2.4 min on 32 vCPUs (Intel Xeon).", "PBEsol+U single point, 2 runs (12 atoms, 2×2×2 k-mesh, spin-polarised): 12 to 14 s each on 4 vCPUs (Intel Xeon).", "PBEsol+U search for the lowest filling of the orbitals (12 atoms, 2×2×2 k-mesh, spin-polarised, light settings): 50 s on 4 vCPUs (AMD EPYC).", "Together these used 2.6 vCPU-hours."]}}